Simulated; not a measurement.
{"formula": "GaTe", "space_group": "C2/m", "property": "point defect", "of": {"defect": "F on Te's site", "site": ["Te", "4i", 0.0409, 0, 0.3253]}, "method": {"name": "HSE06 supercell at one k-point, with the atoms held where r²SCAN+rVV10 left them after a search in PBEsol, and corrected for its size", "program": "VASP 6.6.1, with our DFT code for the band gap and the permittivities, and pydefect 0.10.1 for the correction", "known_error": "Twenty donors' levels were 0.13 eV from measured ones on average, but the eight deeper than 0.1 eV were 0.3 off and the worst 1.2."}, "notes": ["Charges from +1 to −3 were calculated, in a supercell of 48 atoms whose images lie 10.7 Å apart. There, at one mean-value k-point, away from Γ, VASP relaxed 20 defect structures with PBEsol, and then, with r²SCAN+rVV10, the best at each charge that the defect held. A relaxation stops, often at its first step in the second functional, once it is predicted to gain under 4 meV more in the first or 8 meV in the second, and that gain is counted. One that runs out of steps may have up to 50 meV left. The size correction (after Kumagai and Oba) uses a static permittivity of 7.7 to 12.3 by axis. Of three sites it is on the one that is lowest at a charge of +1, by 0.05 and 0.15 eV in PBEsol. Its other charges were started only there, and on another site its levels may differ.", "Only the nearest neighbours are listed, so longer bonds may be left out.", "The remaining notes are on the crystal's structure and ground state.", "The gap in r²SCAN+rVV10 is typically 20 to 30% too narrow, by our tests."], "caution": "Some of these results are doubtful; see the notes after them.", "structure": {"cell": {"a": 17.595, "b": 4.084, "c": 10.543, "beta": 105.3}, "sites": [["Ga", "4i", 0.0629, 0, 0.0824], ["Ga", "4i", 0.2604, 0, 0.6986], ["Ga", "4i", 0.3623, 0, 0.583], ["Te", "4i", 0.0409, 0, 0.3253], ["Te", "4i", 0.3395, 0, 0.3249], ["Te", "4i", 0.345, 0, 0.9482]], "relaxed_in": "r²SCAN+rVV10", "starting_structure": "a measured one from the Crystallography Open Database"}, "values": {"host_band_gap_eV": 1.68, "stable_charges": [1, -1, -3], "transition_levels": [{"charges": "+1/-1", "above_valence_band_eV": 0.78, "below_conduction_band_eV": 0.9}, {"charges": "-1/-3", "above_valence_band_eV": 1.63, "below_conduction_band_eV": 0.05}]}, "ground_state": {"method": "r²SCAN+rVV10", "program": "our DFT code", "energy_above_hull_meV_per_atom": 0, "magnetic_order": "none"}, "notes_on_the_results": {"notes": ["VASP then ran HSE06 on five of the defect's structures and on the perfect cell, with the atoms held. Those are the states that were stable in r²SCAN or might become so, and the hybrid hasn't tested any other charge. The valence-band top is the perfect cell's highest level, moved by r²SCAN's step from its k-point to the true top, and the gap of 1.7 eV is HSE06's by our DFT code. These values leave out spin–orbit coupling, which narrows the ground state's gap by 0.05 eV.", "As the Fermi level rises through the gap, the defect's charge goes from +1 to −1, then −3. (+1/−1) lies 0.78 eV above the valence-band top and 0.90 eV below the conduction-band bottom. It takes more than one electron at once (negative U), and there the charge 0 lies 0.19 eV higher. (−1/−3) lies 1.63 eV above the valence-band top and 0.05 eV below the conduction-band bottom. It takes more than one electron at once (negative U), and there the charge −2 lies 0.38 eV higher.", "Counting from the valence-band top, the study from r²SCAN+rVV10's energies, in the same gap, has (+1/−1) at 0.62 eV; (−1/−3) at 1.50 eV.", "At a charge of +1, it has 2 Ga at 1.99 to 2.05 Å, where Te had 3 Ga at 2.68 Å (of which 1 Ga is now 3.48 Å away), and lies 1.1 Å off the site. At a charge of −1, it has 2 Ga at 1.92 to 2.16 Å, where Te had 3 Ga at 2.68 Å (of which 1 Ga is now 3.13 Å away), and lies 1.2 Å off the site, and one Ga atom has moved 0.8 Å towards the defect's site. At a charge of −3, it has 1 Ga at 1.84 Å, where Te had 3 Ga at 2.68 Å (of which 2 Ga are now 3.53 to 3.74 Å away), and lies 1.4 Å off the site, and one Ga atom has moved 2.1 Å towards the defect's site.", "That near the conduction-band bottom, and at so high a charge, (−1/−3) may not lie in the gap at all, given the error of the correction for the cell's size."]}, "run_times": {"this_property": ["Our DFT code, r²SCAN single point, 2 runs (12 atoms): 7 s (36 k-points) and 12 s (120 k-points) on 4 vCPUs (AMD EPYC).", "Our DFT code, r²SCAN single point with band energies (12 atoms, 36 k-points, bands at 63 k-points): 13 s on 16 vCPUs (AMD EPYC).", "Our DFT code, r²SCAN single point with band energies, 4 runs (12 atoms): from 7 s (36 k-points, bands at 11 k-points) to 15 s (60 k-points, bands at 4 k-points) on 4 vCPUs (AMD EPYC), summing to 44 s.", "Our DFT code, HSE06 single point with band energies (12 atoms, 60 k-points, bands at 5 k-points): 2.7 min on 32 vCPUs (AMD EPYC).", "Our DFT code, r²SCAN DFPT Γ-point phonons, permittivity and Born charges with their ground state (12 atoms, 60 k-points, further k-points of its own for the field's response): 3.0 min on 16 vCPUs (AMD EPYC).", "pydefect, finite-size charge corrections, 25 runs: 1 to 4 s each on 4 vCPUs, summing to 64 s.", "Its runs, timed or not, include those on the perfect crystal, and the semilocal search for the defect's structures."]}}